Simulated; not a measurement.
{"formula": "RbK2RhH6", "space_group": "Fm-3m", "property": "effective masses", "method": {"name": "r²SCAN without spin–orbit coupling or phonons, as the bare bands' conductivity masses, averaged over each edge's carriers at 300 K", "program": "The DFT code and BoltzTraP2 26.3.1"}, "notes": ["The distance to the next band is the least at one k-point, among the states within 0.1 eV of the edge.", "Values are capped at 50 mₑ. A heavier mass is only rough, and the interpolation's noise can make it far too light.", "The remaining notes are on the crystal's structure and ground state.", "The gap in r²SCAN is typically 20 to 30% too narrow, by our tests."], "caution": "Some of these results are doubtful; see the notes after them.", "structure": {"cell": {"a": 8.511}, "sites": [["Rb", "4a", 0, 0, 0], ["K", "8c", 0.25, 0.25, 0.25], ["Rh", "4b", 0.5, 0.5, 0.5], ["H", "24e", 0.3055, 0, 0]], "relaxed_in": "r²SCAN", "starting_structure": "a calculated one from the Alexandria database"}, "values": {"electron_mass_mₑ": 0.52, "electron_density_of_states_mass_mₑ": 1.1, "effective_density_of_conduction_states_at_300_K_per_cm3": 2.9e+19, "conduction_bottom_at": "X", "distance_to_the_next_conduction_band_eV": 0.88, "hole_mass_mₑ": "over 50", "hole_density_of_states_mass_mₑ": "over 50", "valence_top_at": "W", "distance_to_the_next_valence_band_eV": 0.0}, "ground_state": {"method": "r²SCAN", "program": "dft", "energy_above_hull_meV_per_atom": 18, "magnetic_order": "none"}, "notes_on_the_results": {"notes": ["The valence band comes within 0.02 eV of its top at X too.", "Holes, whose edge lies at W: 53 mₑ in all directions. Their band comes within 0.02 eV of that edge at X, where the gap counts as direct. Their density-of-states mass, with all bands and valleys, is 62 mₑ. At the edge's own wavevector, the next band lies 0.05 eV lower. Among the states within 0.1 eV of the edge, that vertical distance falls to zero."], "on_the_method": {"known_error": "We have no test on bands as narrow as its holes', whose masses depend strongly on the functional, and whose real carriers often hop as small polarons."}}, "run_times": {"this_property": ["r²SCAN single point with band energies, 5 runs (10 atoms, 4×4×4 k-mesh): from 5 s (bands at 94 k-points) to 10 s (bands at 62 k-points) on 4 vCPUs, summing to 33 s.", "r²SCAN single point with band energies, 2 runs (10 atoms, 4×4×4 k-mesh, bands at 320 k-points): 6 s each on 16 vCPUs (Intel Xeon).", "BoltzTraP2, band interpolation and Boltzmann transport (10 atoms, 4 bands, 199 irreducible k-points): 10 s on 4 vCPUs (Intel Xeon).", "Together these used 6.1 vCPU-minutes."]}}